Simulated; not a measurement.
{"material": "amorphous SiO₂/largely crystalline HfO₂ with an oxide layer of 75% Zr and 25% Sr", "family": "dipole layers between amorphous silica and largely crystalline hafnia", "design": {"dopant": "Sr", "codopant": "Zr", "share": 75}, "added_cations_1e14_per_cm2": {"Sr": 1.81, "Zr": 5.44}, "method": "Learned potentials made this structure. NEP89 quenched the two films, and PET-MAD relaxed them, and then, with every mass set to 25 u, melted the middle of the stack at 5000 K, held it at 3200 K for 4.5 ps, cooled it to 1400 K in 9 ps and then to 100 K, and relaxed it. r²SCAN at 500 eV (PAW, Γ point, dipole correction) then relaxed it for up to 12 steps, towards 0.12 eV/Å. Atoms tagged 0 stayed where the potentials put them, and those tagged 2 moved as one body. The undoped stacks' and crystalline oxides' values were calculated beforehand in the DFT code, with the same PAW files. A threshold shift is the vacuum step of a blank, which is the same stack with a layer of HfO₂, less this stack's.", "check_against_measurements": "This method missed its check: for six elements, differences between mean shifts were 0.32 V off, where 0.25 was allowed and predicting no change gives 0.44. That supports a large change's direction, and not its size. The other quantities are unchecked. Measured with Sr alone, in other stacks: the most negative of five caps of unknown dose (Kirsch et al., Applied Physics Letters, 2008), whose shifts were 0.25 to 0.6 V in size (Sivasubramani et al., VLSI Symposium 2007). No measured shift was compared for Zr.", "limits": "There is no silicon channel, gate metal or fixed charge, and the layer was put at the interface by hand. The potentials have no explicit long-range electrostatics. PET-MAD's energies favour large dipoles more than r²SCAN's do, so it probably exaggerates differences between layers. The slab's free faces can set its gap. The melt's height is fixed by an assumed volume for each oxide, which the added thickness mostly repeats.", "note": "This is one small glass. Its step scatters from glass to glass by 0.6 to 1.2 V, depending on the layer, so only the mean of many is a prediction. A state's shares are as the DFT code divides it among the atoms, and another division would give other shares.", "zero_of_the_shifts": "The blank only adds HfO₂ to HfO₂, which should shift nothing, yet its vacuum step lies 0.26 ± 0.05 V from that of the stack with no layer, for an unknown cause. So the zero of these shifts is unsure by about that much, and those from the blank were mostly more negative than the measured ones.", "threshold_shift_of_all_cells_V": {"mean": -0.429, "standard_error": 0.064, "cells": 127, "mean_from_the_stack_with_no_layer": -0.161}, "r2SCAN": {"vacuum_step_hafnia_less_silica_eV": -1.224, "slab_gap_eV": 4.015, "highest_filled_state_shares": {"Si": 0.04, "O": 0.94, "Hf": 0.0, "Zr": 0.0, "Sr": 0.01}, "lowest_empty_state_shares": {"Si": 0.0, "O": 0.37, "Hf": 0.28, "Zr": 0.34, "Sr": 0.01}, "threshold_shift_V": -0.688, "largest_force_left_eV_per_angstrom": 0.084, "dopants": {"Sr": {"effective_coordination_number": 5.06, "oxygen_bond_angstrom": 2.459, "share_of_its_oxygens_on_Si": 0.7, "share_of_its_oxygens_on_Hf": 0.3}, "Zr": {"effective_coordination_number": 5.3, "oxygen_bond_angstrom": 2.086, "share_of_its_oxygens_on_Si": 0.32, "share_of_its_oxygens_on_Hf": 0.64}}, "Si_O_Si_bridges": 42, "oxygens_on_one_Si": 12, "O_O_bonds": 0}, "structure_from_the_learned_potentials": {"cell_angstrom": [10.5, 10.5, 29.0], "elements": "Si Si O O O O Si Si O Si Si Si O O Si O O O O O Si Si Si O Si Si O O Si Si O Si O O O O O Si Si O O O O O O O O O O O Si O Si O O O Si O O O Si O O O O O O O O Si Si O O O O O O O O Hf Hf O Hf Hf O O Hf O O Hf Hf O O O Hf O O O O O O O Hf O O Hf Hf Hf Hf O O Hf Hf O O O Hf Hf O O O O O O Hf O O Hf Hf O O O O Hf O O Hf O O O Hf O Hf O O Zr O O O O O Sr Zr O Sr Zr Zr O O Zr O O O O Zr O", "tags": "0101000101110111110101010110000011101111000110111011010110100001100110101222221122222221122112121212111111122221122122211121221212122111112211111111111111111111111111", "positions_angstrom": [[0.085, 1.847, 6.324], [1.165, 8.3, 9.386], [5.733, 1.923, 8.987], [2.249, 4.837, 14.006], [9.48, 2.924, 5.693], [9.494, 8.159, 6.264], [8.336, 3.964, 6.32], [2.362, 10.182, 11.644], [6.788, 7.422, 6.034], [3.135, 2.543, 11.148], [6.798, 2.0, 10.237], [1.124, 1.673, 13.095], [6.843, 3.628, 5.745], [3.229, 6.596, 12.109], [4.62, 6.964, 11.31], [1.413, 7.266, 13.877], [5.666, 7.821, 12.295], [7.516, 1.601, 13.795], [8.656, 5.58, 6.216], [6.302, 1.014, 11.446], [0.212, 9.227, 6.615], [9.924, 4.672, 11.167], [4.4, 2.756, 8.592], [0.397, 8.115, 17.864], [8.275, 7.118, 6.696], [8.811, 7.096, 9.785], [1.877, 9.213, 10.463], [4.267, 8.167, 5.253], [3.259, 9.254, 6.003], [3.869, 7.798, 8.371], [1.657, 8.867, 5.892], [5.261, 3.991, 6.006], [6.77, 3.448, 10.982], [8.889, 5.59, 10.302], [8.01, 7.462, 13.561], [4.216, 2.88, 5.381], [3.259, 9.495, 12.722], [5.702, 4.182, 11.962], [7.301, 8.154, 12.289], [3.394, 3.296, 9.742], [1.594, 2.156, 5.775], [10.28, 0.24, 6.128], [2.362, 7.375, 8.799], [4.598, 7.72, 9.86], [4.38, 3.189, 12.005], [8.092, 7.309, 8.316], [8.269, 1.73, 9.594], [3.231, 0.948, 10.961], [10.152, 3.504, 10.016], [3.715, 9.208, 7.574], [7.901, 7.807, 15.181], [7.85, 7.864, 10.821], [5.203, 6.975, 5.932], [5.379, 5.541, 11.165], [8.313, 3.641, 7.901], [7.611, 9.702, 12.563], [6.725, 0.469, 12.926], [0.012, 2.103, 7.926], [10.36, 7.54, 9.936], [4.516, 6.73, 7.372], [3.172, 1.799, 6.052], [5.078, 5.465, 5.306], [3.427, 1.845, 7.663], [0.774, 5.461, 11.779], [6.567, 6.936, 15.573], [3.462, 0.288, 5.496], [4.916, 3.97, 7.619], [3.134, 2.611, 16.146], [9.096, 4.179, 12.454], [9.313, 2.744, 8.794], [1.864, 6.007, 12.911], [0.502, 9.185, 8.234], [3.015, 0.818, 18.04], [4.366, 4.301, 21.934], [1.889, 2.546, 23.692], [4.698, 6.051, 23.746], [9.948, 2.544, 23.747], [1.889, 6.048, 23.693], [4.07, 5.601, 16.153], [9.704, 6.236, 17.756], [3.255, 9.548, 22.219], [7.138, 9.549, 23.69], [5.843, 7.797, 23.321], [0.592, 4.293, 23.322], [4.366, 0.799, 21.935], [1.838, 7.798, 21.733], [0.591, 7.794, 23.32], [2.997, 9.557, 20.015], [8.676, 2.063, 16.055], [0.594, 0.794, 23.322], [8.506, 9.547, 22.219], [3.144, 4.262, 18.152], [5.74, 5.983, 19.836], [9.618, 0.795, 21.934], [4.547, 2.429, 17.626], [7.088, 7.794, 21.733], [10.399, 2.307, 13.858], [1.889, 9.546, 23.692], [8.133, 0.62, 17.986], [7.14, 6.05, 23.693], [3.044, 7.702, 18.188], [8.392, 7.806, 18.212], [7.13, 4.363, 19.527], [0.338, 0.702, 17.916], [5.849, 2.607, 16.042], [1.624, 7.764, 19.589], [1.796, 4.22, 19.675], [3.254, 6.05, 22.219], [5.841, 0.797, 23.321], [4.697, 9.547, 23.746], [7.136, 2.546, 23.691], [7.109, 0.798, 15.974], [9.54, 9.568, 18.485], [9.949, 6.045, 23.744], [1.838, 4.297, 21.736], [0.194, 9.881, 15.644], [8.505, 2.544, 22.22], [8.505, 6.045, 22.219], [4.695, 2.55, 23.747], [8.261, 9.578, 20.093], [8.211, 2.529, 20.014], [0.472, 9.58, 19.905], [9.616, 4.293, 21.935], [0.623, 3.3, 16.789], [3.255, 2.549, 22.219], [7.088, 0.796, 21.735], [5.507, 0.483, 17.412], [5.84, 4.298, 23.322], [9.643, 2.554, 17.817], [7.086, 4.299, 21.736], [8.227, 6.054, 20.089], [1.838, 0.799, 21.734], [9.616, 7.796, 21.932], [6.897, 7.735, 19.615], [8.755, 4.411, 18.127], [2.993, 6.035, 20.092], [6.895, 0.855, 19.618], [5.943, 4.651, 17.73], [4.367, 7.799, 21.932], [9.948, 9.545, 23.746], [1.654, 0.897, 19.631], [0.541, 5.923, 19.291], [4.349, 6.047, 18.335], [2.941, 2.504, 20.147], [0.479, 2.675, 19.507], [6.18, 4.949, 15.658], [5.641, 0.136, 14.106], [5.725, 9.646, 19.76], [2.687, 9.34, 16.11], [7.632, 9.377, 15.584], [0.947, 0.365, 12.169], [4.341, 8.455, 14.41], [1.707, 0.606, 16.188], [8.098, 4.641, 15.415], [4.323, 2.157, 14.142], [2.229, 4.511, 16.022], [8.686, 3.236, 14.138], [9.323, 7.292, 15.818], [1.856, 2.796, 12.106], [4.259, 9.445, 18.355], [5.512, 7.801, 18.046], [2.126, 1.202, 14.29], [0.918, 6.004, 16.531], [5.757, 2.517, 19.301], [0.889, 8.041, 15.672], [6.04, 4.297, 13.555]]}, "structure_after_r2SCAN": {"cell_angstrom": [10.5, 10.5, 29.0], "elements": "Si Si O O O O Si Si O Si Si Si O O Si O O O O O Si Si Si O Si Si O O Si Si O Si O O O O O Si Si O O O O O O O O O O O Si O Si O O O Si O O O Si O O O O O O O O Si Si O O O O O O O O Hf Hf O Hf Hf O O Hf O O Hf Hf O O O Hf O O O O O O O Hf O O Hf Hf Hf Hf O O Hf Hf O O O Hf Hf O O O O O O Hf O O Hf Hf O O O O Hf O O Hf O O O Hf O Hf O O Zr O O O O O Sr Zr O Sr Zr Zr O O Zr O O O O Zr O", "tags": "0101000101110111110101010110000011101111000110111011010110100001100110101222221122222221122112121212111111122221122122211121221212122111112211111111111111111111111111", "positions_angstrom": [[0.085, 1.847, 6.324], [1.19, 8.33, 9.388], [5.733, 1.923, 8.987], [2.285, 4.878, 13.83], [9.48, 2.924, 5.693], [9.494, 8.159, 6.264], [8.336, 3.964, 6.32], [2.408, 10.232, 11.601], [6.788, 7.422, 6.034], [3.11, 2.627, 11.093], [6.806, 2.007, 10.211], [1.108, 1.715, 12.968], [6.843, 3.628, 5.745], [3.305, 6.647, 12.018], [4.694, 7.026, 11.244], [1.448, 7.32, 13.697], [5.719, 7.89, 12.236], [7.537, 1.658, 13.68], [8.656, 5.58, 6.216], [6.264, 1.039, 11.413], [0.212, 9.227, 6.615], [9.993, 4.715, 11.09], [4.4, 2.756, 8.592], [0.434, 8.155, 17.639], [8.275, 7.118, 6.696], [8.848, 7.125, 9.756], [1.968, 9.262, 10.403], [4.267, 8.167, 5.253], [3.259, 9.254, 6.003], [3.869, 7.798, 8.371], [1.657, 8.867, 5.892], [5.261, 3.991, 6.006], [6.784, 3.466, 10.928], [8.924, 5.616, 10.254], [8.1, 7.516, 13.419], [4.216, 2.88, 5.381], [3.3, 9.545, 12.684], [5.715, 4.239, 11.865], [7.351, 8.221, 12.192], [3.372, 3.358, 9.684], [1.594, 2.156, 5.775], [10.28, 0.24, 6.128], [2.362, 7.375, 8.799], [4.643, 7.796, 9.818], [4.345, 3.319, 11.937], [8.092, 7.309, 8.316], [8.284, 1.721, 9.599], [3.274, 1.031, 10.975], [10.172, 3.517, 9.977], [3.715, 9.208, 7.574], [7.965, 7.866, 15.03], [7.849, 7.912, 10.725], [5.203, 6.975, 5.932], [5.461, 5.611, 11.075], [8.313, 3.641, 7.901], [7.698, 9.766, 12.445], [6.775, 0.485, 12.853], [0.012, 2.103, 7.926], [10.382, 7.599, 9.97], [4.516, 6.73, 7.372], [3.172, 1.799, 6.052], [5.078, 5.465, 5.306], [3.427, 1.845, 7.663], [0.858, 5.521, 11.611], [6.61, 7.017, 15.393], [3.462, 0.288, 5.496], [4.916, 3.97, 7.619], [3.168, 2.678, 15.944], [9.212, 4.246, 12.409], [9.313, 2.744, 8.794], [1.916, 6.06, 12.759], [0.502, 9.185, 8.234], [3.035, 0.868, 17.803], [4.421, 4.353, 21.665], [1.944, 2.598, 23.423], [4.753, 6.102, 23.477], [10.003, 2.595, 23.478], [1.944, 6.1, 23.424], [4.114, 5.712, 15.927], [9.744, 6.263, 17.505], [3.31, 9.599, 21.95], [7.193, 9.601, 23.422], [5.898, 7.848, 23.052], [0.647, 4.345, 23.053], [4.421, 0.85, 21.666], [1.893, 7.85, 21.464], [0.646, 7.846, 23.051], [3.039, 9.606, 19.768], [8.691, 2.164, 15.931], [0.649, 0.846, 23.053], [8.561, 9.598, 21.95], [3.194, 4.336, 17.909], [5.782, 6.056, 19.6], [9.673, 0.847, 21.665], [4.555, 2.506, 17.447], [7.143, 7.846, 21.464], [10.396, 2.282, 13.799], [1.944, 9.598, 23.423], [8.159, 0.633, 17.761], [7.195, 6.101, 23.424], [3.068, 7.759, 17.931], [8.437, 7.84, 17.972], [7.16, 4.421, 19.286], [0.353, 0.782, 17.705], [5.872, 2.66, 15.872], [1.659, 7.809, 19.338], [1.818, 4.27, 19.415], [3.31, 6.102, 21.95], [5.896, 0.849, 23.052], [4.752, 9.599, 23.477], [7.191, 2.598, 23.422], [7.15, 0.844, 15.831], [9.583, 9.611, 18.232], [10.004, 6.096, 23.475], [1.893, 4.349, 21.467], [0.225, 9.933, 15.463], [8.56, 2.596, 21.951], [8.56, 6.097, 21.95], [4.75, 2.602, 23.478], [8.305, 9.627, 19.834], [8.281, 2.563, 19.715], [0.513, 9.628, 19.656], [9.671, 4.345, 21.666], [0.658, 3.446, 16.727], [3.31, 2.601, 21.95], [7.143, 0.848, 21.466], [5.552, 0.552, 17.252], [5.895, 4.35, 23.054], [9.653, 2.624, 17.696], [7.14, 4.35, 21.467], [8.271, 6.112, 19.84], [1.893, 0.851, 21.465], [9.671, 7.848, 21.663], [6.943, 7.795, 19.361], [8.765, 4.48, 17.92], [3.038, 6.086, 19.831], [6.91, 0.888, 19.365], [5.951, 4.697, 17.528], [4.422, 7.851, 21.663], [10.003, 9.596, 23.477], [1.684, 0.95, 19.391], [0.587, 5.969, 19.048], [4.388, 6.125, 18.109], [3.008, 2.56, 19.859], [0.517, 2.712, 19.36], [6.213, 5.02, 15.483], [5.726, 0.114, 14.048], [5.757, 9.684, 19.539], [2.723, 9.407, 15.91], [7.741, 9.432, 15.442], [0.957, 0.391, 12.06], [4.392, 8.402, 14.342], [1.725, 0.666, 15.984], [8.14, 4.741, 15.288], [4.391, 2.125, 13.983], [2.272, 4.571, 15.835], [8.712, 3.294, 14.051], [9.388, 7.329, 15.63], [1.778, 2.863, 11.971], [4.288, 9.501, 18.128], [5.545, 7.868, 17.803], [2.175, 1.275, 14.111], [0.984, 6.076, 16.307], [5.803, 2.58, 19.098], [0.958, 8.103, 15.49], [6.097, 4.336, 13.441]]}, "run_times": ["melt and quench of 2 cells with the learned potential PET-MAD, 64 runs (166 atoms): 2,000 to 5,212 s each on 4 vCPUs (AMD EPYC, Intel Xeon).", "r²SCAN relaxation, 128 runs (166 atoms): 101 to 847 s each on 16 vCPUs (AMD EPYC, Intel Xeon).", "HSE06 single point, 4 runs (166 atoms): 490 to 643 s each on 16 vCPUs (AMD EPYC)."]}